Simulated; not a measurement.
{"formula": "Ag3RuF6", "space_group": "P2_1/c", "property": "band gap", "method": {"name": "HSE06, without phonons or spin–orbit coupling", "program": "dft", "known_error": "In our one test on a magnet of a 4d or 5d metal HSE06's gap was about 2 eV wider than the measured one, and in 44 magnetic insulators of 3d metals it missed by 0.7 eV on average."}, "notes": ["The least direct gap is taken within one spin.", "An atomic sphere holds only a third to three quarters of a 4d or 5d ion's spin.", "The remaining notes are on the crystal's structure and ground state.", "r²SCAN can choose the wrong magnetic order, or give one to a crystal that really has none."], "caution": "The crystal's structure or ground state is in some doubt; see the notes after the results.", "structure": {"cell": {"a": 5.858, "b": 6.105, "c": 9.23, "beta": 121.02}, "sites": [["Ag", "2a", 0, 0, 0], ["Ag", "4e", 0.196, 0.0811, 0.74], ["Ru", "2d", 0.5, 0, 0.5], ["F", "4e", 0.1595, 0.1643, 0.4436], ["F", "4e", 0.2756, 0.7327, 0.4268], ["F", "4e", 0.4158, 0.0502, 0.2652]], "relaxed_in": "r²SCAN", "starting_structure": "a calculated one from the Alexandria database"}, "values": {"band_gap_eV": 2.0, "gap_type": "between opposite spins", "valence_top_at": "Γ", "conduction_bottom_at": "Γ", "least_direct_gap_eV": 2.02, "least_direct_gap_at": "Γ", "sizes_of_the_largest_moments_within_atomic_spheres_μB": {"Ru": 0.65}}, "ground_state": {"method": "r²SCAN", "program": "dft", "energy_above_hull_meV_per_atom": 41, "band_gap_eV": 0.4, "magnetic_order": "ferromagnetic", "kind_of_order_is_decided_in_this_method": false}, "notes_on_the_results": {"notes": ["The valence top is in the minority spin, and the conduction bottom in the other.", "The remaining notes are on the crystal's structure and ground state.", "The magnetic order is undecided, since the lowest states are too close to rank with confidence.", "The ground state leaves out spin–orbit coupling, which is strong on Ru, and can change or remove the moments, and with them the order and any gap."]}, "run_times": {"this_property": ["HSE06 single point with band energies (20 atoms, 24 k-points, bands at 5 k-points, spin-polarised): 72 s on 16 vCPUs (AMD EPYC)."]}}